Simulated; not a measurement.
{"material": "amorphous Ba₄₅Zn₃₂Si₂₃ oxide", "family": "optical oxide films and glasses", "design": {"base": "Ba", "second": "Si", "second_percent": 23, "third": "Zn", "third_percent": 32, "fourth": null, "fourth_percent": 0}, "nominal_atomic_percent": {"Ba": 20.18, "O": 55.16, "Si": 10.31, "Zn": 14.35}, "method": "One cell of this glass, which learned potentials quenched from the melt and DFT then relaxed. One cell's values scatter about the glass's. Springs kept the hot anions from pairing. So fast a quench leaves more disorder than a real glass has, and the composition may really crystallise or unmix. VASP then calculated the cells in r²SCAN+rVV10 at one k-point, without spin. A cell counts as relaxed if no force is over 0.15 eV/Å. A learned potential proposes how the ions follow a strain or a field, and directions in which it slides are pinned. That can leave one cell's modulus a fifth too high. The moduli are Voigt's averages, an upper bound. Neighbours are counted within 1.32 times the cation's usual distance to its three nearest anions, and their means are over the cations. The mean bond length averages each kind of bond's median. The formation energy is from the elements' crystals and molecules, whose runs had their own cutoff and k-meshes, with no correction. The electrons' responses are plain r²SCAN's. The spectrum is of independent electrons on a finer mesh, with the empty bands raised by HSE06's shift. Tauc's line is fitted where α is 30,000 to 200,000 per cm, and no gap is given where it ends well below the cells' lowest transitions. The index is at 633 nm, from ε∞ in a finite field, with that spectrum's dispersion.", "check_against_measurements": {"summary": "Against measurements on dense films and bulk glasses of oxides and oxynitrides, this method's mean error, and its root-mean-square error in a change, were: density 1% low and 5% (45 cases); Young's modulus 18% low and 21% (29 cases); index 1% high and 3% (34 cases); dielectric constant κ 3% low and 37% (76 cases); Tauc gap 13% low and 23% (31 cases, and 1 with no value). Over amorphous materials of all sorts, they were 1% high and 2% for 50 bond lengths, and 1% high and 13% for 53 coordination numbers. No formation energy or thermal conductivity was compared.", "properties": {"density": {"bar": "met", "least_change_taken_as_resolved": "12%"}, "Young's modulus": {"bar": "missed, with an error in a change of 21% (23% among films), against a bar of 11% and 64% for predicting no change", "least_change_taken_as_resolved": "26%"}, "refractive index": {"bar": "missed, with an error in a change of 4.1% among films, against a bar of 3.5% and 19% for predicting no change", "least_change_taken_as_resolved": "7%"}, "dielectric constant κ": {"bar": "missed, with an error in a change of 37% (45% among films), against a bar of 15% and 90% for predicting no change", "least_change_taken_as_resolved": "57%"}, "Tauc gap": {"bar": "missed, with an error in a change of 23%, against a bar of 9% and 39% for predicting no change", "least_change_taken_as_resolved": "26%"}, "mean bond length": {"bar": "missed, with an error in a change of 2.7% among films, against a bar of 2% and 22% for predicting no change", "least_change_taken_as_resolved": "4%"}, "mean coordination number": {"bar": "missed, with an error in a change of 13% (15% among films), against a bar of 10% and 69% for predicting no change", "least_change_taken_as_resolved": "17%"}}}, "atoms_in_the_cell": {"Ba": 20, "O": 54, "Si": 10, "Zn": 14}, "density_g_per_cm3": 4.962, "youngs_modulus_gpa": 46.648, "mean_coordination": 5.273, "mean_bond_length_angstrom": 2.393, "formation_energy_ev_per_atom": -2.682, "static_dielectric_constant": 13.866, "refractive_index": 1.817, "tauc_gap_ev": 4.098, "bulk_modulus_gpa": 56.524, "shear_modulus_gpa": 17.119, "electronic_dielectric_constant": 3.213, "hse06_gap_between_levels_at_gamma_ev": 4.051, "failures": [], "structure_from_the_learned_potential": {"cubic_cell_side_angstrom": 11.771, "positions_angstrom": {"Ba": [[0.243, 5.254, 0.419], [6.698, 1.137, 8.92], [3.748, 1.178, 2.949], [4.454, 4.362, 10.046], [4.337, 7.184, 2.882], [5.783, 10.129, 0.276], [8.903, 4.798, 2.467], [6.134, 3.779, 4.878], [7.563, 4.896, 7.874], [8.831, 9.869, 6.232], [9.501, 8.65, 1.716], [10.622, 4.174, 5.541], [3.417, 2.241, 6.863], [3.797, 6.486, 7.002], [0.612, 11.001, 7.741], [2.07, 8.251, 9.728], [8.359, 0.817, 1.757], [5.885, 8.893, 8.631], [9.51, 7.592, 9.447], [2.116, 0.872, 11.161]], "O": [[11.249, 0.477, 0.402], [5.134, 1.356, 5.05], [7.278, 11.469, 4.599], [8.487, 2.734, 3.954], [11.758, 6.659, 10.152], [7.58, 8.266, 4.392], [7.25, 7.483, 6.929], [8.009, 11.725, 10.914], [9.346, 3.213, 0.468], [2.319, 11.044, 2.153], [3.973, 2.543, 0.402], [9.81, 9.734, 10.806], [5.708, 11.21, 6.788], [7.434, 10.099, 2.041], [4.321, 6.891, 9.609], [10.139, 0.084, 9.198], [1.722, 4.155, 8.517], [7.265, 5.433, 10.389], [5.35, 3.748, 7.701], [3.55, 9.132, 7.458], [1.454, 2.856, 1.516], [11.47, 6.845, 2.493], [3.501, 8.574, 0.597], [0.123, 2.926, 10.273], [10.713, 6.051, 7.318], [2.826, 5.566, 0.269], [5.835, 0.974, 1.41], [1.231, 10.519, 10.112], [3.832, 4.138, 3.097], [11.001, 8.715, 7.118], [0.033, 1.251, 3.146], [10.328, 0.216, 5.632], [4.536, 9.775, 4.137], [1.751, 1.525, 8.678], [11.729, 7.062, 5.082], [1.911, 11.433, 5.25], [8.564, 2.998, 9.101], [0.073, 9.68, 1.292], [8.182, 10.159, 8.746], [7.063, 8.072, 10.795], [11.379, 2.714, 7.647], [1.803, 8.321, 3.45], [1.597, 3.09, 4.156], [11.203, 3.888, 2.957], [4.825, 0.547, 10.749], [3.264, 4.43, 5.614], [1.321, 7.028, 7.384], [8.563, 6.548, 0.592], [8.136, 5.665, 5.138], [6.361, 2.691, 11.108], [1.852, 5.767, 3.746], [7.41, 1.49, 6.426], [5.646, 6.472, 5.02], [5.831, 6.416, 0.733]], "Si": [[9.006, 10.892, 9.954], [0.794, 2.834, 8.784], [0.558, 2.773, 2.855], [7.15, 6.631, 11.543], [7.171, 6.996, 5.345], [6.34, 0.48, 5.691], [2.633, 4.392, 4.169], [5.319, 1.682, 0.049], [11.635, 7.292, 6.719], [0.773, 7.059, 3.648]], "Zn": [[0.512, 5.642, 8.672], [6.525, 9.858, 3.68], [10.688, 2.126, 11.546], [3.131, 4.025, 1.274], [8.893, 1.306, 5.071], [4.275, 10.013, 6.029], [8.076, 3.652, 10.884], [1.911, 9.19, 1.374], [0.424, 11.518, 1.931], [11.515, 10.483, 11.255], [0.216, 0.306, 4.824], [4.156, 6.936, 11.548], [9.978, 1.894, 8.704], [2.527, 10.139, 3.936]]}}, "structure_relaxed_by_dft": {"cubic_cell_side_angstrom": 11.717, "positions_angstrom": {"Ba": [[0.094, 5.123, 0.409], [6.654, 1.123, 8.877], [3.734, 1.241, 2.905], [4.33, 4.279, 9.888], [4.339, 7.195, 2.914], [5.777, 10.123, 0.29], [8.784, 4.777, 2.453], [6.066, 3.825, 4.882], [7.572, 4.788, 7.814], [8.771, 9.937, 6.351], [9.493, 8.604, 1.706], [10.526, 4.169, 5.469], [3.36, 2.146, 6.739], [3.686, 6.533, 6.945], [0.905, 10.705, 7.684], [1.948, 8.002, 9.921], [8.382, 0.824, 1.794], [5.755, 8.838, 8.606], [9.342, 7.542, 9.37], [2.084, 0.868, 11.115]], "O": [[11.171, 0.45, 0.38], [5.174, 1.385, 4.975], [7.322, 11.457, 4.551], [8.471, 2.762, 3.976], [11.551, 6.53, 10.104], [7.602, 8.289, 4.459], [7.297, 7.458, 6.993], [8.107, 0.096, 10.92], [9.32, 3.213, 0.457], [2.333, 11.033, 2.098], [3.939, 2.56, 0.396], [9.738, 9.661, 10.755], [5.716, 11.172, 6.713], [7.438, 10.06, 2.026], [4.259, 6.819, 9.532], [10.118, 11.681, 9.054], [1.705, 4.108, 8.444], [7.256, 5.41, 10.303], [5.351, 3.609, 7.627], [3.41, 9.218, 7.391], [1.453, 2.83, 1.513], [11.424, 6.817, 2.486], [3.558, 8.498, 0.637], [0.129, 2.854, 10.188], [10.602, 6.007, 7.267], [2.726, 5.568, 0.161], [5.845, 1.031, 1.405], [1.304, 10.37, 10.128], [3.797, 4.187, 3.05], [10.882, 8.685, 7.157], [0.027, 1.235, 3.159], [10.337, 0.217, 5.643], [4.549, 9.747, 4.09], [1.753, 1.457, 8.594], [11.663, 7.116, 5.083], [2.039, 11.492, 5.208], [8.602, 2.914, 9.056], [0.108, 9.618, 1.283], [7.968, 10.179, 8.827], [6.933, 8.019, 10.789], [11.34, 2.684, 7.535], [1.803, 8.328, 3.453], [1.582, 3.101, 4.146], [11.125, 3.869, 2.921], [4.8, 0.554, 10.708], [3.296, 4.411, 5.59], [1.247, 7.018, 7.429], [8.552, 6.521, 0.563], [8.107, 5.661, 5.137], [6.301, 2.735, 11.005], [1.842, 5.793, 3.804], [7.442, 1.486, 6.418], [5.637, 6.527, 5.085], [5.833, 6.272, 0.778]], "Si": [[8.963, 10.861, 9.934], [0.789, 2.767, 8.694], [0.542, 2.759, 2.844], [7.115, 6.565, 11.496], [7.184, 7.011, 5.398], [6.369, 0.513, 5.637], [2.621, 4.403, 4.159], [5.299, 1.715, 0.042], [11.521, 7.273, 6.721], [0.762, 7.071, 3.651]], "Zn": [[0.403, 5.527, 8.619], [6.548, 9.828, 3.68], [10.542, 2.042, 11.361], [3.084, 4.069, 1.22], [8.92, 1.307, 5.041], [4.239, 10.044, 5.968], [8.047, 3.618, 10.812], [1.956, 9.167, 1.361], [0.402, 11.463, 1.924], [11.458, 10.411, 11.178], [0.293, 0.367, 4.886], [4.206, 6.851, 11.5], [9.936, 1.752, 8.494], [2.543, 10.138, 3.879]]}}, "run_times": ["melt and quench on the learned potential PET-MAD-S 1.6 (with VASP's single points, to correct its pressure), 6 runs (96 to 101 atoms): 4,495 to 7,873 s each on 4 vCPUs (AMD EPYC, Intel Xeon).", "r²SCAN+rVV10 relaxation in VASP, 6 runs (96 to 101 atoms): 776 to 3,517 s each on 16 vCPUs (AMD EPYC, Intel Xeon).", "r²SCAN response to a field in VASP, 4 runs (96 to 98 atoms): 948 to 2,574 s each on 16 vCPUs (AMD EPYC, Intel Xeon).", "r²SCAN+rVV10 force constants in VASP, 4 runs (96 to 98 atoms): 1,524 to 2,296 s each on 16 vCPUs (AMD EPYC).", "r²SCAN+rVV10 elastic constants in VASP, 6 runs (96 to 101 atoms): 2,108 to 4,054 s each on 16 vCPUs (AMD EPYC, Intel Xeon).", "HSE06 levels in VASP, 4 runs (96 to 98 atoms): 349 to 798 s each on 16 vCPUs (AMD EPYC, Intel Xeon).", "r²SCAN optical spectrum in VASP, 4 runs (96 to 98 atoms): 756 to 1,211 s each on 16 vCPUs (AMD EPYC, Intel Xeon)."]}